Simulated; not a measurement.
{"formula": "AmCl4", "space_group": "P-1", "property": "Bader charges", "method": {"name": "r²SCAN+rVV10, with Bader's analysis of the density", "program": "our DFT code", "known_error": "In our tests on over 100 crystals, our DFT code's and VASP's mean charges of an element differed by 0.01 e in the median, and by about 0.3 e at most, in perchlorates, where our DFT code's match a calculation with all the electrons."}, "notes": ["Sites are numbered by element in the order of the structure's list, and are given only where an element's atoms differ by 0.05 e or more.", "A Bader charge is not an oxidation state: in a salt it's usually smaller, and in an alloy it also counts how the atoms share the space.", "Our own script averages the atoms' charges, and gives any maximum of the density on a bond between two like atoms of a non-metal or metalloid to those atoms.", "The values leave out spin–orbit coupling.", "The remaining notes are on the crystal's structure and ground state.", "Nearly all the compounds of Am from which the hull is built are copies of like elements' compounds, so a missing competing phase is likelier than usual.", "A partly filled 5f shell has several states in r²SCAN, and a calculation can end in one that is up to 0.1 eV per atom above the lowest, with another gap and another ranking of the magnetic orders. In our tests against measurement, r²SCAN bound trivalent americium too weakly, by about 0.8 eV for each Am atom, and tetravalent by 0.4. So it can make americium divalent where it really isn't.", "r²SCAN puts the filled 5f levels of americium too high and the empty ones too low, so the real gap may be much wider than r²SCAN's, as it was by 1.5 to 2 eV in our tests of three dioxides.", "The ground state's two gaps alone don't show whether spin–orbit coupling has inverted the bands.", "With spin–orbit coupling a gap in r²SCAN+rVV10 is usually too narrow, unless the bands are inverted, so it needn't be nearer the real one than the gap without.", "r²SCAN+rVV10 can choose the wrong magnetic order, or give one to a crystal that really has none."], "caution": "The crystal's structure or ground state is in some doubt; see the notes after the results.", "structure": {"cell": {"a": 7.013, "b": 6.823, "c": 7.083, "alpha": 67.23, "beta": 67.15, "gamma": 70.04}, "sites": [["Am", "2i", 0.181, 0.0108, 0.1774], ["Cl", "2i", 0.0551, 0.711, 0.5674], ["Cl", "2i", 0.1249, 0.737, 0.0201], ["Cl", "2i", 0.3538, 0.0956, 0.4786], ["Cl", "2i", 0.4275, 0.2701, 0.8488]], "relaxed_in": "r²SCAN+rVV10", "starting_structure": "a guess, made by putting other elements into another crystal's structure, with its cell estimated from like compounds, by learned potentials and a fit to DFT's volumes"}, "values": {"mean_charges_e": {"Am": 2.01, "Cl": -0.5}, "charges_of_unlike_sites_e": {"Cl1": -0.6, "Cl2": -0.66, "Cl3": -0.09, "Cl4": -0.66}, "mean_basin_volumes_Å3": {"Am": 19.4, "Cl": 29.5}}, "ground_state": {"method": "r²SCAN+rVV10", "program": "our DFT code", "energy_above_hull_meV_per_atom": 60, "magnetic_order": "ferromagnetic", "kind_of_order_is_decided_in_this_method": false}, "notes_on_the_results": {"notes": ["The remaining notes are on the crystal's structure and ground state.", "The ground state's moments on americium are the spins alone, without the orbital moments that spin–orbit coupling brings. The real moments on americium, and their order, may be quite different, or they may vanish.", "The magnetic order is undecided, since the lowest states are too close to rank with confidence.", "The gap depends on the order: in r²SCAN+rVV10 and on the same k-points, another state, with opposed spins and no net moment, has a gap that is 0.08 eV wider."]}, "run_times": {"this_property": ["Our DFT code, r²SCAN+rVV10 single point with Bader charges (10 atoms, 168 k-points, spin-polarised): 1.9 min on 16 vCPUs (Intel Xeon)."]}}